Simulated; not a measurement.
{"formula": "Ta3W", "space_group": "Immm", "property": "surface energy and work function", "of": {"face": "(0 1 1)", "termination": "half a plane of Ta, with Ta at 1.07 Å and W at 2.07 Å beneath it as cut"}, "method": {"name": "r²SCAN on a slab", "program": "dft", "known_error": "In our r²SCAN tests, work functions were 0.2 eV too low on average and up to 0.7 (37 faces of 16 crystals), and five elements' mean surface energies within 21% of measurement; compounds' are untested."}, "notes": ["The surface stress is rough: in our test on one face of a metal, it went from 0.8 to 1.9 N/m with the mesh and the thickness.", "The cut leaves half of one plane on each side, and a face that ends in a whole plane can have very different values.", "The cut breaks 35.6 Ta–Ta (2.83 to 3.21 Å) and 23.7 Ta–W (2.83 to 3.33 Å) bonds per nm², for the two new faces together.", "The slab is bare and stoichiometric. A learned potential (PET-OMat) chose its cut and starting positions, from which r²SCAN relaxed it. A reconstruction may have been missed, and no other thickness was tried.", "The values leave out spin–orbit coupling."], "values": {"surface_energy_J_per_m2": 3.08, "work_function_eV": 3.91, "tensile_surface_stress_averaged_over_directions_N_per_m": 2.4, "outer_atoms_move_out_from_slab_middle_A": {"Ta": -0.27}}, "structure": {"cell": {"a": 3.258, "b": 4.622, "c": 9.263}, "sites": [["Ta", "2a", 0, 0, 0], ["Ta", "4j", 0.5, 0, 0.2593], ["W", "2c", 0.5, 0.5, 0]], "relaxed_in": "r²SCAN", "starting_structure": "a calculated one from the Alexandria database", "slab": {"atoms": 32, "thickness_A": 16.5, "surface_cell": {"a": 3.26, "b": 10.35, "gamma": 90.0}}}, "ground_state": {"method": "r²SCAN", "program": "dft", "energy_above_hull_meV_per_atom": 0, "magnetic_order": "none"}, "notes_on_the_results": {"notes": ["Another cut of this face gives 3.03 J/m², as the mean of its two sides."]}, "run_times": {"this_property": ["The learned potential PET-OMat, first guess at the structure, which DFT may not use (4 atoms): 6 s on 4 vCPUs (AMD EPYC).", "The learned potential PET-OMat, screening and relaxations of candidate slabs, 4 runs (at most 112 atoms): from 21 s (1 face) to 85 s (13 faces) on 16 vCPUs (AMD EPYC), summing to 2.6 min.", "r²SCAN relaxation in a fixed cell, 5 runs (cell with vacuum): from 19 s (12 atoms, 96 k-points, 4 steps) to 71 s (40 atoms, 35 k-points, 6 steps) on 16 vCPUs (AMD EPYC), summing to 3.9 min.", "r²SCAN single point, 4 runs: from 22 s (4 atoms, 3,168 k-points) to 95 s (12 atoms, 204 k-points, cell with vacuum) on 4 vCPUs (AMD EPYC), summing to 2.9 min.", "r²SCAN single point, 6 runs: from 23 s (8 atoms, 1,632 k-points) to 69 s (32 atoms, 102 k-points, cell with vacuum) on 16 vCPUs (AMD EPYC), summing to 4.9 min.", "Together these used 3.2 vCPU-hours.", "These runs were for 5 cuts of its faces together."]}}